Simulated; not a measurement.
{"formula": "Sr2Au5Sn2", "space_group": "C2/m", "property": "electric field gradients and quadrupole couplings", "method": {"name": "r²SCAN", "program": "dft", "known_error": "These runs use's own PAW data, which differ from the ground state's."}, "notes": ["The gradients are for atoms at rest. Vzz is the tensor's principal value of largest size. A coupling is the size of eQVzz/h, for the isotope's tabulated quadrupole moment Q (Stone, IAEA, INDC(NDS)-0833, 2021). A site's number counts its element's sites in the structure's order.", "Spin–orbit coupling is left out, which can move the gradients at and beside Au and Sn. In our tests it moved some heavy elements' by next to nothing, and Bi's in Bi₂Se₃ by over half."], "caution": "Some of these results are doubtful; see the notes after them.", "structure": {"cell": {"a": 14.653, "b": 4.816, "c": 7.257, "beta": 116.78}, "sites": [["Sr", "4i", 0.3382, 0, 0.9272], ["Au", "2a", 0, 0, 0], ["Au", "4i", 0.091, 0, 0.7426], ["Au", "4i", 0.3332, 0, 0.3872], ["Sn", "4i", 0.1353, 0, 0.4089]], "relaxed_in": "r²SCAN", "starting_structure": "a calculated one from the Alexandria database"}, "values": {"sites": {"Sr": {"Vzz_1e21_V_per_m2": 3.7, "asymmetry": 0.89, "isotope": "87Sr", "quadrupole_coupling_size_MHz": 27.3, "highest_NQR_line_MHz": 4.24}, "Au1": {"Vzz_1e21_V_per_m2": 40.3, "asymmetry": 0.8, "Vzz_axis": "along b", "isotope": "197Au", "quadrupole_coupling_size_MHz": 533, "highest_NQR_line_MHz": 294}, "Au2": {"Vzz_1e21_V_per_m2": -26.2, "asymmetry": 0.87, "Vzz_axis": "towards a neighbouring Au", "isotope": "197Au", "quadrupole_coupling_size_MHz": 346, "highest_NQR_line_MHz": 194}, "Au3": {"Vzz_1e21_V_per_m2": -20.0, "asymmetry": 0.9, "Vzz_axis": "along b", "isotope": "197Au", "quadrupole_coupling_size_MHz": 264, "highest_NQR_line_MHz": 149}, "Sn": {"Vzz_1e21_V_per_m2": 13.1, "asymmetry": 0.35}}}, "ground_state": {"method": "r²SCAN", "program": "dft", "energy_above_hull_meV_per_atom": 111, "magnetic_order": "none"}, "notes_on_the_results": {"notes": ["By Löwdin's projections in the DFT code, Au1's d orbitals hold 9.64 electrons, and dxy + dx²−y² − (dxz + dyz)/2 − dz² is −0.07, with z along the axis of Vzz; Au2's d orbitals hold 9.69 electrons, and dxy + dx²−y² − (dxz + dyz)/2 − dz² is +0.06, with z along the axis of Vzz; Au3's d orbitals hold 9.68 electrons, and dxy + dx²−y² − (dxz + dyz)/2 − dz² is +0.05, with z along the axis of Vzz. These counts move charge from anions to cations, so they compare only between sites with like neighbours, and to about 0.03 electron. A positive imbalance makes Vzz more positive, but uneven p orbitals, which aren't counted, often outweigh it.", "The gradient at Au1, Au2 and Au3 is less sure than the known error says. Those of linear gold(I) were 11 to 38% too small, and those of square-planar gold(III) up to 1.9 mm/s off, most of all where the measured one is near zero.", "At Sr and Sn, a coarser mesh of k-points may change the gradient by up to a quarter, or by 0.04 × 10²¹ V/m² where it is small.", "Where the asymmetry is near 1, Vzz's sign and axis say little."]}, "run_times": {"this_property": ["r²SCAN single point with electric field gradients (9 atoms, 1,920 k-points): 47 s on 16 vCPUs (Intel Xeon).", "r²SCAN single point with electric field gradients on a coarser k-mesh as a check (9 atoms, 972 k-points): 2.5 min on 4 vCPUs (Intel Xeon).", "r²SCAN single point (9 atoms, 420 k-points): 14 s on 16 vCPUs (AMD EPYC).", "Together these used 26 vCPU-minutes."]}}